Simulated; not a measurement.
{"formula": "Ti2CS", "space_group": "P6_3/mmc", "property": "the elastic constants, and the bulk, shear and Young's moduli, in a hybrid", "method": {"name": "small strains in a hybrid, starting from the crystal as relaxed in HSEsol", "program": "dft", "run_in": "HSEsol", "as_run": ["The DFT code strained the relaxed crystal in HSEsol. Its stresses are corrected for a coarse k-mesh by runs of r²SCAN. r²SCAN has next to no gap there, so that correction is rough."], "in_general": "The crystal is strained slightly along each independent direction, in the hybrid that relaxed it and its own magnetic order. Each cell's atoms are relaxed on a coarse k-mesh, and r²SCAN's change of stress on a fine one corrects for that, except in a magnetic or correlated insulator, or where a strain nearly closes r²SCAN's gap. The moduli are Hill's means at 0 K. The DFT code relaxes the crystal and each strained cell's atoms, and gives the stresses. Our own scripts combine them and fit the constants.", "caveats": ["Those differ slightly, which adds to the error of any difference between the runs, and can by itself fail a check."]}, "caution": "Some of these results are doubtful; see the notes after them.", "structure": {"cell": {"a": 3.153, "c": 11.096}, "sites": [["Ti", "4f", "1/3", "2/3", 0.5994], ["C", "2a", 0, 0, 0], ["S", "2c", "1/3", "2/3", 0.25]], "relaxed_in": "HSEsol", "starting_structure": "a measured one from the Crystallography Open Database"}, "values": {"bulk_modulus_in_GPa": 211, "shear_modulus_in_GPa": 156, "Young's_modulus_in_GPa": 375}, "notes_on_the_results": {"notes": ["The DFT code strained the relaxed crystal in HSEsol. Its stresses are corrected for a coarse k-mesh by runs of r²SCAN. r²SCAN has next to no gap there, so that correction is rough.", "Elastic constants in GPa (atoms relaxed under strains of about 2%, x along a and y in the plane of a and b): C₁₁ = 385, C₁₂ = 119, C₁₃ = 119, C₃₃ = 419, C₄₄ = 190.", "A polycrystal, by Hill's mean: bulk modulus 211 GPa, shear modulus 156 GPa, Young's modulus 375 GPa, Poisson's ratio 0.20.", "With 243 k-points on the coarse mesh in place of 192, the bulk and shear moduli are 211 and 156 GPa, and single strains' stiffnesses move by up to 1%.", "Held at the hybrid's lattice and not its own, and with its atoms relaxed, r²SCAN gives a bulk modulus of 226 GPa and a shear modulus of 157 GPa."], "on_the_method": {"caveats": ["With 243 k-points on the coarse mesh in place of 192, the bulk and shear moduli are 211 and 156 GPa, and single strains' stiffnesses move by up to 1%."]}}, "run_times": {"this_calculation": ["r²SCAN relaxation in a fixed cell for the elastic constants, 5 runs (8 atoms, 2,646 k-points): from 10 s (3 steps) to 3.0 min (4 steps) on 16 vCPUs, summing to 4.6 min.", "HSEsol relaxation in a fixed cell for the elastic constants, 4 runs (8 atoms, 192 k-points): from 31 s (3 steps) to 3.6 min (4 steps) on 16 vCPUs, summing to 7.6 min.", "r²SCAN single point for the elastic constants, 8 runs (8 atoms): from 5 s (192 k-points) to 14 s (243 k-points) on 4 vCPUs (Intel Xeon), summing to 73 s.", "r²SCAN single point for the elastic constants, 2 runs (8 atoms, 2,646 k-points): 18 to 24 s each on 4 vCPUs (Intel Xeon).", "r²SCAN single point for the elastic constants, 2 runs (8 atoms, 2,646 k-points): 12 to 21 s each on 16 vCPUs.", "HSEsol single point for the elastic constants, 4 runs (8 atoms, 243 k-points): 36 s to 2.6 min each on 16 vCPUs (Intel Xeon), summing to 5.6 min.", "Together these used 5.0 vCPU-hours."]}}